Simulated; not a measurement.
{"formula": "AgIO4", "space_group": "I4_1/a", "property": "band gap under pressure", "method": {"name": "r²SCAN, from cells of slightly less and more volume with the shape and atoms relaxed, at 0 K", "program": "dft", "known_error": "In our tests of r²SCAN on nine mostly stiff crystals without moments, the gap's dE/d ln V was on average 1.0 eV from the measured one and its dE/dP 7 meV per GPa, though a soft crystal's error per GPa can be many times that."}, "notes": ["The slopes leave out spin–orbit coupling, which can change them.", "The remaining notes are on the crystal's structure and ground state.", "A real form can lie above another if it is made at high pressure or temperature. DFT can also misrank two forms, as r²SCAN puts rutile above anatase, and hcp Co above bcc.", "r²SCAN puts Cu's and Ag's filled d levels too high, so such a compound's gap is typically 0.8 to 1.5 eV too narrow, and can close."], "caution": "The crystal's structure or ground state is in some doubt; see the notes after the results.", "values": {"gap_slope_with_pressure_meV_per_GPa": -73.3, "gap_slope_with_log_volume_eV": 3.81, "least_direct_gap_slope_with_log_volume_eV": 3.79, "hydrostatic_bulk_modulus_GPa": 52.0}, "structure": {"origin_choice": 2, "cell": {"a": 5.359, "c": 11.878}, "sites": [["Ag", "4a", 0, 0.25, 0.125], ["I", "4b", 0, 0.25, 0.625], ["O", "16f", 0.1499, 0.0125, 0.7071]], "relaxed_in": "r²SCAN", "starting_structure": "a calculated one from the Materials Project"}, "ground_state": {"method": "r²SCAN", "program": "dft", "energy_above_hull_meV_per_atom": 147, "band_gap_eV": 0.45, "band_gap_with_spin_orbit_eV": 0.41, "magnetic_order": "none"}, "notes_on_the_results": {"notes": ["With 2% less and more volume (steps of 0.02 in ln V), and the shape and atoms relaxed, the pressure changes by +1.10 and −0.97 GPa, which is a bulk modulus of 52.0 GPa. Each 1% of volume changes a by 0.27% and c by 0.46%.", "The r²SCAN gap changes by −75 meV when squeezed and by +77 meV when stretched, so dE/d ln V is 3.81 eV and dE/dP is −73.3 meV per GPa.", "The least direct gap changes by −75 meV when squeezed and by +76 meV when stretched, so its dE/d ln V is 3.79 eV and its dE/dP is −73.0 meV per GPa.", "The remaining notes are on the crystal's structure and ground state.", "Another structure of this formula, one built by analogy with a form of CuIO₄, in space group Pnma, lies 28 meV per atom below the crystal."]}, "run_times": {"this_property": ["r²SCAN relaxation in a fixed cell, 5 runs (12 atoms, 245 k-points): from 6 s (1 step) to 10 s (4 steps) on 16 vCPUs (AMD EPYC), summing to 38 s.", "r²SCAN single point with band energies, 3 runs (12 atoms, 128 k-points, bands at 26 k-points): 12 to 13 s each on 4 vCPUs (AMD EPYC), summing to 38 s.", "Together these used 13 vCPU-minutes."]}}